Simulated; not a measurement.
{"formula": "Sr2CuInO3S", "space_group": "P4/nmm", "property": "surface energy and band edges", "of": {"face": "(1 0 2)", "termination": "O, with In at 0.18 Å, SrO at 1.12 Å and Cu at 1.62 Å beneath it as cut"}, "method": {"name": "r²SCAN on a slab", "program": "dft", "known_error": "In our r²SCAN tests on ten faces, ionisation energies were 0.8 eV too low on average and up to 1.7 (MgO and ZnO), and seven faces' affinities 0.4 eV off on average and up to 1.2; the surface energy is untested."}, "notes": ["The band edges given are the crystal's own.", "The surface stress is rough: in our test on one face of a metal, it went from 0.8 to 1.9 N/m with the mesh and the thickness.", "The cut isn't flat, but goes round some atoms.", "The cut breaks 11.1 Sr–O (2.56 to 2.95 Å), 5.6 Sr–S (3.23 Å), 2.8 Cu–S (2.43 Å) and 2.8 In–O (2.08 Å) bonds per nm², besides 2.8 Cu–Cu (2.89 Å) and 2.8 In–S (3.35 Å) contacts, for the two new faces together.", "The slab is bare and stoichiometric. A learned potential (PET-OMat) chose its cut and starting positions, from which r²SCAN relaxed it, with its middle held. A reconstruction may have been missed.", "The remaining notes are on the crystal's structure and ground state.", "r²SCAN puts Cu's and Ag's filled d levels too high, so such a compound's gap is typically 0.8 to 1.5 eV too narrow, and can close."], "caution": "Some of these results are doubtful; see the notes after them.", "values": {"surface_energy_J_per_m2": 0.73, "ionisation_energy_eV": 3.37, "electron_affinity_eV": 2.17, "work_function_eV": 3.16, "gap_at_face_eV": 0.0, "tensile_surface_stress_averaged_over_directions_N_per_m": 1.4, "outer_atoms_move_out_from_slab_middle_A": {"O": 0.05}}, "structure": {"origin_choice": 2, "cell": {"a": 4.09, "c": 15.518}, "sites": [["Sr", "2c", 0.25, 0.25, 0.1767], ["Sr", "2c", 0.25, 0.25, 0.4132], ["Cu", "2a", 0.75, 0.25, 0], ["In", "2c", 0.25, 0.25, 0.6998], ["O", "2c", 0.25, 0.25, 0.5651], ["O", "4f", 0.75, 0.25, 0.276], ["S", "2c", 0.25, 0.25, 0.9158]], "relaxed_in": "r²SCAN", "starting_structure": "a calculated one from the Materials Cloud three-dimensional crystals database, as copied in the data set Massive Atomic Diversity", "slab": {"atoms": 80, "thickness_A": 18.1, "surface_cell": {"a": 4.09, "b": 17.54, "gamma": 90.0}}}, "ground_state": {"method": "r²SCAN", "program": "dft", "energy_above_hull_meV_per_atom": 68, "magnetic_order": "none"}, "notes_on_the_results": {"notes": ["The face has states of its own at the Fermi level. Moments or a larger reconstruction could open a gap and lower the energy.", "A calculation of the band edges in HSE06 failed."]}, "run_times": {"this_property": ["The learned potential PET-OMat, first guess at the structure, which DFT may not use (16 atoms): 12 s on 4 vCPUs (AMD EPYC).", "The learned potential PET-OMat, screening and relaxations of candidate slabs, 3 runs (at most 128 atoms): from 54 s (1 face) to 8.4 min (14 faces) on 16 vCPUs (Intel Xeon), summing to 11 min.", "r²SCAN relaxation in a fixed cell, 7 runs (cell with vacuum): from 30 s (48 atoms, 4 k-points, 7 steps) to 2.5 min (80 atoms, 12 k-points, 6 steps) on 16 vCPUs (AMD EPYC), summing to 9.7 min.", "r²SCAN single point, 9 runs: from 27 s (48 atoms, 8 k-points, cell with vacuum) to 3.8 min (80 atoms, 56 k-points, cell with vacuum) on 16 vCPUs (AMD EPYC), summing to 10 min.", "r²SCAN single point, 3 runs: from 14 s (16 atoms, 126 k-points) to 32 s (48 atoms, 4 k-points, cell with vacuum) on 4 vCPUs (AMD EPYC), summing to 60 s.", "r²SCAN single point with band energies, 3 runs (80 atoms, bands at 21 k-points, cell with vacuum): from 2.3 min (14 k-points) to 5.0 min (56 k-points) on 16 vCPUs (AMD EPYC), summing to 9.9 min.", "r²SCAN single point with band energies, 2 runs (16 atoms, bands at 1 k-point): 6 s (36 k-points) and 9 s (98 k-points) on 4 vCPUs (AMD EPYC).", "HSE06 single point (16 atoms, 98 k-points): 20 s on 16 vCPUs (AMD EPYC).", "HSE06 single point, unfinished (48 atoms, 10 k-points, cell with vacuum): 5.0 h on 16 vCPUs (AMD EPYC).", "HSE06 single point, 2 runs (48 atoms, cell with vacuum): 16 min (4 k-points) and 33 min (8 k-points) on 16 vCPUs (AMD EPYC).", "Together these used 104 vCPU-hours.", "These runs were for 3 cuts of its faces together."]}}